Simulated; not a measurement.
{"formula": "PdSeO4", "space_group": "C2/c", "property": "point defect", "of": {"defect": "C on O's site", "site": ["O", "8f", 0.0186, 0.2311, 0.0799]}, "method": {"name": "r²SCAN supercell at one k-point, searched from several starting structures in PBEsol, corrected for its size, and set against HSE06's band edges", "program": "VASP 6.6.1, with our DFT code for the band edges and the permittivity, our DFT code for the search for higher spins, and pydefect 0.10.1 for the correction", "known_error": "Twenty-four acceptors' levels were 0.26 eV from measured ones on average, and mostly too deep; formation energies were 0.5 eV off for Schottky and Frenkel pairs, nearly all in halides, and a like calculation of neutral oxygen vacancies was 0.8 eV off."}, "notes": ["Only the nearest neighbours are listed, so longer bonds may be left out. In such a compound of Pd, HSE06's gap may be too wide as well as too narrow, and the levels' depths err with it. The edges' error also passes into the formation energies of charged states, and of those with a shallow or localised carrier.", "The remaining notes are on the crystal's structure and ground state.", "In our tests on compounds of Rh, Ir, Pd, Pt or Au with oxygen or a halogen, the gap in r²SCAN was typically 30 to 50% narrower than HSE06's, which may itself be too wide."], "caution": "Some of these results are doubtful; see the notes after them.", "structure": {"cell": {"a": 7.961, "b": 5.883, "c": 7.925, "beta": 96.81}, "sites": [["Pd", "4c", 0.25, 0.25, 0], ["Se", "4e", 0, 0.0712, 0.25], ["O", "8f", 0.0186, 0.2311, 0.0799], ["O", "8f", 0.1766, 0.0809, 0.7827]], "relaxed_in": "r²SCAN", "starting_structure": "a calculated one from the Materials Project"}, "values": {"host_band_gap_eV": 3.3, "stable_charges": null, "transition_levels": [{"charges": "+2/+1", "above_valence_band_eV": null, "below_conduction_band_eV": null}, {"charges": "+1/0", "above_valence_band_eV": null, "below_conduction_band_eV": null}], "formation_energy_with_fermi_level_at_valence_band_top_eV": {"+2": null, "+1": null, "0": 5.35}, "formation_energy_with_fermi_level_in_mid_gap_eV": 5.35, "growth_for_these_energies": {"chemical_potentials_from_elements_at_0_K_eV": {"C": -3.81, "O": -0.14}, "in_equilibrium_with": ["the phases into which the crystal would decompose, in its place", "solid PdO₂ (structure by analogy)", "solid CO₂ from the Materials Project", "solid Pd₂O₃ from OQMD"]}, "unpaired_electrons": {"+2": 0, "+1": 1, "0": 0}}, "ground_state": {"method": "r²SCAN", "program": "our DFT code", "energy_above_hull_meV_per_atom": 77, "magnetic_order": "none"}, "notes_on_the_results": {"notes": ["Charges from +2 to −2 were calculated, in a supercell of 48 atoms whose images lie 9.9 Å apart. There, at one mean-value k-point, away from Γ, VASP relaxed 17 defect structures with PBEsol, and then, with r²SCAN, the best at each charge that the defect held. A relaxation stops, often at its first step in the second functional, once it is predicted to gain under 4 meV more in the first or 8 meV in the second, and that gain is counted. One that runs out of steps may have up to 50 meV left. The size correction (after Kumagai and Oba) uses a static permittivity of 4.9 to 6.6 by axis. Of two sites it is on the one that is lowest at a charge of −2, by 0.64 eV in PBEsol. Its other charges were started only there, and on another site its levels may differ.", "Aligned by the mean electrostatic potential, HSE06's valence-band top lies 0.95 eV below r²SCAN's, and its conduction-band bottom 0.72 eV above r²SCAN's, whose gap is 1.63 eV with the supercell's settings. Unless it is said below, a deep level stays put while those edges move, so its depth changes by that edge's shift.", "At a charge of 0, it has 1 O at 1.19 Å and 1 Pd at 1.88 Å, where O had 1 Se at 1.66 Å and 1 Pd at 2.02 Å (of which 1 Se is now 2.05 Å away), and lies 1.6 Å off the site, and one Se atom has moved 0.9 Å off its site. At a charge of +1, with one unpaired electron and 47% of the atoms' spin on one Pd, one O and one Se, it has 1 O at 1.17 Å and 1 Pd at 1.88 Å, where O had 1 Se at 1.66 Å and 1 Pd at 2.02 Å (of which 1 Se is now 2.24 Å away), and lies 1.8 Å off the site, and one Se atom has moved 1.2 Å off its site. At a charge of +2, it has 1 O at 1.13 Å and 1 Pd at 1.83 Å, where O had 1 Se at 1.66 Å and 1 Pd at 2.02 Å (of which 1 Se is now 3.22 Å away), and lies 1.9 Å off the site, and one Se atom has moved 1.6 Å off its site.", "By these energies the crystal can't form from O₂ at 1000 K and 1 bar (−1.10 eV for O), so, of the growths that its competing phases allow, the one that needs the least of that gas is taken, whether or not it is the best. These energies put the crystal 77 meV per atom above its competing phases of other formulas, so it is taken as level with them, which narrows the chemical potentials' range or fixes them.", "Where a closed shell's last filled and first empty orbitals lay close in energy and were at least partly localised, our DFT code relaxed it in r²SCAN both without spin and as a triplet. For the charge of +2, where they lay 0.42 eV apart, the triplet puts a hole into the valence band, and so isn't counted as a state of the defect; its total energy is 0.63 eV higher than the closed shell's. No state with opposed spins and no net moment was sought.", "This method gives each carrier all of its band edge's move from r²SCAN to HSE06, or none of it, though a carrier may really take a part. Carriers that several atoms near the defect share are given none, which may leave the calculated state too low at a charge of +2 and +1. So the energy at a charge of +2 or +1 turns on that, and isn't settled. That leaves the list of stable charges and the levels (+2/+1) and (+1/0) unsettled.", "These numbers aren't settled, and are only for information. With the Fermi level at the valence-band top, the formation energy came out at 4.17 eV at a charge of +2 and 4.42 eV at +1. Counted from the valence-band top, the runs put the level (+2/+1) at 0.25 eV and the level (+1/0) at 0.93 eV.", "With the Fermi level at the valence-band top, the formation energy is 11.08 eV at a charge of −1 and 14.05 eV at −2. By these runs those charges are never stable, and in a larger cell the defect may not keep them.", "No growth is in equilibrium with so unstable a crystal. Its own atoms' chemical potentials are on average 0.08 eV higher than those that are used, and one element's may be many times that, which would shift the formation energies, but not the levels.", "With two or more holes, this defect may have a lower structure than the search found, since the atoms around it can then bond or move in more ways than were tried. So the values that this is likeliest to change aren't given, and the others are for the structures that were found.", "The remaining notes are on the crystal's structure and ground state.", "Learned potentials relaxed some other structures of this formula and put them higher, and DFT didn't calculate them, so one may still be lower."]}, "run_times": {"this_property": ["Our DFT code, r²SCAN single point (12 atoms, 48 k-points): 10 s on 4 vCPUs (Intel Xeon Platinum 8488C).", "Our DFT code, HSE06 single point with band energies (12 atoms, 48 k-points, bands at 6 k-points): 73 s on 16 vCPUs (AMD EPYC).", "Our DFT code, r²SCAN single point with band energies (12 atoms, 108 k-points, bands at 4 k-points): 9 s on 4 vCPUs (AMD EPYC).", "Our DFT code, r²SCAN DFPT Γ-point phonons, permittivity and Born charges with their ground state (12 atoms, 96 k-points, further k-points of its own for the field's response): 41 s on 16 vCPUs (Intel Xeon).", "pydefect, finite-size charge corrections, 20 runs: 2 to 3 s each on 4 vCPUs, summing to 56 s.", "Our DFT code, r²SCAN relaxation of a supercell's atoms, to compare its spins, 2 runs (48 atoms, 1 k-point): 54 s (3 steps) and 4.7 min (spin-polarised, 7 steps) on 4 vCPUs (Intel Xeon).", "Its runs, timed or not, include those on the perfect crystal, and any on an element, but not those behind its hull of competing phases."]}}